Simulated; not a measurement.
{"formula": "YPdAl", "space_group": "Pbcm", "property": "relaxed structure and formation energy", "method": {"name": "r²SCAN", "program": "dft", "known_error": "On alloys and other crystals with few anions or none in our tests, it missed measured formation enthalpies by 0.05 eV per atom and volumes by 1.5% on average. Its competing phases and elements may have used any of our builds. Put on one zero, their energies agreed within 0.13 meV per atom in nine of ten, but about one magnetic run in fifty ended in another state."}, "notes": ["A learned potential took the relaxation's first steps, and DFT finished it. No distortion of lower symmetry was looked for, except any that an order of spins or orbitals brings, so the crystal may be unstable against one.", "The hull is built from a list of measured and predicted phases of these elements, in the same method. Most of those were relaxed by a learned potential and then loosely by DFT, which in a few left the potential's cell as it was.", "In our tests the cohesive energies of 22 transition metals missed by 0.4 eV per atom on average, and a compound carries its elements' errors in proportion.", "The states at the Fermi level are averaged over about 0.1 eV.", "The formation energy is relative to hcp Y (ferromagnetic in r²SCAN, unlike the real metal; the moments lower that metal by about 40 meV per Y atom), fcc Pd (ferromagnetic in r²SCAN, unlike the real metal; the moments lower that metal by about 10 meV per Pd atom) and fcc Al."], "values": {"formation_energy_eV_per_atom": -0.881, "energy_above_hull_meV_per_atom": 34, "cohesive_energy_eV_per_atom": 4.82, "band_gap_eV": 0.0, "states_at_fermi_level_per_eV_per_atom": 0.66, "unenhanced_sommerfeld_coefficient_mJ_per_K2_per_mol_of_atoms": 1.55, "density_g_per_cm3": 6.18, "volume_Å3_per_atom": 19.91, "magnetic_order": "none", "dimensions_of_bonding": 3, "is_polar": false, "nearest_neighbours_Å": {"Pd–Al": 2.66, "Y–Pd": 2.92}, "neighbours": {"Y": "5 Pd at 2.92 to 3.08 Å, 6 Al (2 at 3.26, 2 at 3.31 and 2 at 3.32 Å) and 4 Y (2 at 3.58 and 2 at 3.61 Å)", "Pd": "4 Al (2 at 2.66 and 2 at 2.67 Å), 5 Y at 2.92 to 3.08 Å and 2 Pd at 3.21 Å", "Al": "4 Pd (2 at 2.66 and 2 at 2.67 Å), 2 Al at 2.74 Å and 6 Y (2 at 3.26, 2 at 3.31 and 2 at 3.32 Å)"}, "lowest_mixture_of_other_formulas": [{"formula": "Y2Pd2Al", "space_group": "C2/c", "share_of_atoms": 0.556, "formation_energy_eV_per_atom": -0.893, "structure_is_from": "Alexandria"}, {"formula": "YPdAl2", "space_group": "Cmcm", "share_of_atoms": 0.444, "formation_energy_eV_per_atom": -0.837, "structure_is_by_analogy": true}], "energy_above_that_mixture_meV_per_atom": -13}, "structure": {"cell": {"a": 5.496, "b": 7.925, "c": 5.486}, "sites": [["Y", "4d", 0.1494, 0.102, 0.25], ["Pd", "4d", 0.3594, 0.4617, 0.25], ["Al", "4c", 0.6425, 0.25, 0]], "relaxed_in": "r²SCAN", "before_relaxation": {"source": "a calculated one from the Alexandria database", "space_group": "Pbcm", "cell": {"a": 5.521, "b": 7.919, "c": 5.539}, "sites": [["Y", "4d", 0.1473, 0.1031, 0.25], ["Pd", "4d", 0.359, 0.4611, 0.25], ["Al", "4c", 0.6443, 0.25, 0]]}}, "notes_on_the_results": {"notes": ["The crystal lies 34 meV per atom above another structure of this formula, one from the Materials Project in space group Pnma. That structure has a formation energy of −0.916 eV per atom and 19.8 Å³ per atom, and is listed with 12 atoms in its primitive cell. On its own mesh of k-points, that structure's gap is zero in r²SCAN. The Materials Project or the COD lists a sample in that space group.", "No lower state came from starting with parallel or opposed spins."]}, "run_times": {"relaxation_and_ground_state": ["The learned potential PET-MAD, first guess at the structure, which DFT may not use (12 atoms): 18 s on 4 vCPUs (Intel Xeon).", "r²SCAN single point, 8 runs (12 atoms): from 13 s (150 k-points, light settings) to 60 s (150 k-points, spin-polarised, light settings) on 4 vCPUs (Intel Xeon), summing to 4.2 min.", "r²SCAN single point, 4 runs: from 12 s (12 atoms, 392 k-points) to 34 s (24 atoms, 80 k-points, spin-polarised, light settings) on 16 vCPUs (Intel Xeon), summing to 96 s.", "r²SCAN relaxation (12 atoms, 150 k-points, 6 steps): 6 s on 16 vCPUs (AMD EPYC).", "r²SCAN single point with band energies (12 atoms, 200 k-points, bands at 176 k-points): 14 s on 16 vCPUs (Intel Xeon).", "Together these used 49 vCPU-minutes."]}}